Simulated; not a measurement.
{"defect": "a dangling bond on Si, backed by three N", "passivant": "SH", "place": "1.0 Å into the amorphous Si₃N₄ from interface 2, the N face, (000-1), of GaN under Si₃N₄", "stack": "Si₃N₄ on the polar faces of GaN", "series": ["one dangling bond's passivants (at H168, a dangling bond on Si, backed by three N) in a stack of Si₃N₄ on the polar faces of GaN, by the passivant", "SH on the dangling bonds in a stack of Si₃N₄ on the polar faces of GaN", "SH, at the dangling bond that H168 leaves in a stack of Si₃N₄ on the polar faces of Al₀.₂₅Ga₀.₇₅N, and in stacks of the same bonding, by the channel's share of Al"], "model": "The clean cell has 292 atoms and is 11.5 × 11.5 Å in the plane. It repeats 12 Å of GaN and 11 Å of amorphous Si₃N₄, with no vacuum. In the plane the GaN has r²SCAN's lattice constant (a = 3.184 Å). The film is one small network of about 3.0 g/cm³, which stands in for the glass. 10% of its atoms are H, which its band edges and permittivity leave out. Interface 1 has 13 Ga–N bonds to the film. Interface 2 has seven N–Si bonds to the film, with three threefold N atoms left unbonded to it. Both faces' bonding was chosen by counting electrons, to fill every bond and to offset the crystal's polarisation. In r²SCAN the highest filled level, which lies mostly on N in the film, is 0.4 eV over the channel's valence edge. The cell has one twofold N atom, five fourfold N atoms and one fivefold Si atom. The cell is one of 48 networks that were annealed by switching bonds under a model of springs, with 21 H atoms on chosen sorts of site. The learned potential PET-MAD relaxed the lowest, and r²SCAN chose among eight for a low energy, a clean gap, a small field in the channel and a usual density. The cell was aged until 47 anneals and pushes with PET-MAD proposed nothing that r²SCAN put 0.01 eV lower. r²SCAN then relaxed its atoms and its period. A real interface has many local structures, and this is only one.", "method": "Plane-wave PAW DFT in our DFT code, with waves that fade out about a cutoff of 510 eV and end at 561, the one k-point (¼, ¼, ¼) and 0.01 eV of Gaussian smearing. The meta-GGA r²SCAN and the screened hybrid HSE06 each relaxed all the atoms, at a fixed lattice. The learned potential PET-MAD, which knows no charge, relaxed 12 starts of the bare defect and 52 with the passivant, and proposed their forms. Rough neutral single points, and then the relaxed states' orbitals, suggested which charges could be stable with the Fermi level between about 0.0 and 4.8 eV on HSE06's scale below. No charge past ±4 was tried, nor past ±2 in a cell that differs from the clean one only by an O atom or an added H. This case is an exception, as its search went on to +5. r²SCAN relaxed the likeliest forms, and any that were built by rule, with the charge +1, 0 or −1 when bare and +4, +3, +2, +1 or 0 with the passivant. In each charge that the passivated one held, it also relaxed any new form among the lowest two that another learned potential found from those forms and 32 or more distortions. For the passivated defect that search had two rounds, whose starts and forms are counted together, repeats included. The second had more and other distortions, and handed up to twice as many forms to r²SCAN. HSE06 relaxed the lowest of them, and further starts. Each charge's lowest state was then solved again with a free spin and a search for lower electronic states. A charge counts only if it stays at the defect, and its periodic images are removed by this study's own solution of Komsa and Pasquarello's model for layered dielectrics. The single points are only of the charges that HSE06 holds. So small a cell can't show a shallow level. A layer's band edges are calculated apart, in the same functional on a k-mesh, and lined up by the potential at its inner atoms. They are the bulk material's, and lack a thin layer's confinement, though a monolayer's are those of the lone sheet. A crystal's have r²SCAN's shift from spin–orbit coupling, which nothing else has, and a glass's lie in the tails of its bands. No energy has vibrations or temperature.", "known_errors": "Against 10 measured activation energies of H₂'s reaction with dangling bonds and of the H's loss, with zero-point terms, HSE06 was 0.35 eV off on average (16% of their size). That missed our marks, but beat predicting no change between like cases. The others' mean misses were: HISS 0.36 eV (17%), r²SCAN 0.39 eV (18%). At the Si and Ge of a channel, its barriers counted from H₂ in the gas were on average 0.33 eV too low (21%), and its energies to free an H atom 0.48 eV too high (18%). Some of the measured barriers count from H₂ dissolved in the oxide, which could move that first error by 0.1 eV (6%) either way. Those are all in Si, SiGe, SiC or SiO₂, and no other material's, passivant's or step's energy was checked. r²SCAN's anharmonic X–H stretches were on average 2.6% from 12 measured ones, some of them on free surfaces. That failed our check, as it did no better between like cases than predicting no change. Against 10 measured levels of dangling bonds at Si and SiC under SiO₂, HSE06 was 0.58 eV off on average (28% of the gap). That failed our check, as it did no better between like cases than predicting no change. On Si its +1/0 levels were on average 0.31 eV too low (28%), and its 0/−1 levels 0.13 eV too high (12%). On SiC those of a C adatom over a second-layer C, which may not be the measured centre, were 2.01 eV too high (62%). On the hollow site, which was tried afterwards, its +1/0 level was 0.43 eV too low (13%), and its 0/−1 level 0.92 eV too high (28%). Against 46 measured levels of main-group defects in bulk crystals, placed in the middle of such stacks' channels, HSE06 gave a value for 43, and was 0.13 eV off on average (7% of the gap). That missed our marks, but beat predicting no change between like cases. Against 24 measured levels of transition metals placed likewise, HSE06 was 0.18 eV off on average (13% of the gap). That passed our check. Against 9 measured levels in insulators, which are less surely assigned, HSE06 gave a value for 7, and was 0.54 eV off on average (8% of the insulator's calculated gap), mostly too low. That missed our marks, but beat predicting no change between like cases. Against 36 measured valence offsets at insulators, HSE06 was 0.73 eV off on average (36% of their size), mostly too low. That missed our marks, but beat predicting no change between like cases. HSE06's isotropic hyperfine couplings were a median of 22% from 9 measured ones. That missed our marks, but beat predicting no change between like cases. This stack's HSE06 barrier for holes from amorphous Si₃N₄ into GaN, at its (0001) face, is 0.10 eV (23%) over the median of 4 laboratories' measurements, which span 1.6 eV. This stack's HSE06 barrier for holes from GaN into amorphous Si₃N₄, at its (000-1) face, is 0.51 eV (11% of the latter layer's calculated gap) under the median of 2 laboratories' measurements. At the nitride's K centre (a dangling bond on Si with three N behind it), HSE06 had the neutral's spin on that Si, as measured, at 6 of 6 sites, and the measured negative U at 2 of 6 sites (with no value at 1). The mean of its two levels was 1.22 eV too low (27% of the gap). This is no independent check. A 4×4 k-mesh moved r²SCAN's formation energies of seven defects by up to 0.03 eV (about 1%) in a stack on Si that is 12 Å wide, and a Si vacancy's by 0.18 eV (about 5%) in one of 11 Å. The search for forms had one round unless the method says two, and it can miss a lower one, above all in a glass. After one round, a harder search put some charge over 0.1 eV lower in r²SCAN in 18 of 70 random defects, by 0.55 eV on average (19% of those formation energies) and up to 1.3. After two, a third round did so in 8 of 50 others, by 0.47 eV on average (23% of those formation energies) and up to 1.0. A state with fewer than two unpaired electrons had our DFT code's light search for lower electronic states, and its standard one lowered none of 180 such states. In 139 defects, VASP's r²SCAN levels on the same structures differed by 0.02 eV on average (0.8% of the first layer's HSE06 gap). In 73 cases drawn at random, a wider search from another seed found a passivated form over 0.1 eV lower in r²SCAN for 21, by up to 3.44 eV (74% of its binding energy). In 69 cases, VASP's r²SCAN binding energy on the same structures differed by 0.03 eV on average (0.5%).", "notes": ["The stack was built round an H atom at this site, so a larger passivant may have less room than one that was there as the insulator grew.", "In each charge the search preferred forms in which the passivant stays as a cap on that atom. One with other bonds can be lower.", "In HSE06 the passivant isn't only a cap, as it also bonds to other atoms: in charge +3 and +2, N273; in charge 0, Si227. Such a charge's energies aren't those of one bond.", "In HSE06's charge +4 the group has come apart, as H294 has left it.", "In HSE06's charge +4 the passivant has left the defect's own atoms, and bonds to N5, N252 and N273.", "In HSE06's charge +3 the group has come apart, as H294 has left it.", "In HSE06's charge +2 the group has come apart, as H294 has left it.", "Where a charge has rebonded, that goes into its binding and reaction energies too.", "In HSE06 the valence band of amorphous Si₃N₄ reaches into the gap of GaN, to 0.31 eV, so a level or a Fermi level under that lies in that band.", "At a level outside the gap of GaN, one of the two charges would in time give its carrier to those bands. It stays at the defect here, since this thin cell's gap is wider or its own atoms hold it.", "Bare: The defect may have further levels in its own layer's wider gap, since a charge whose orbital lies in the bands of GaN can't be kept on it here.", "With the passivant: In HSE06's charge +4, +3 and +2 every held start rebonded, so that the defect left the site at which it was made, or spread into the glass. A level to a charge that stayed includes that rearrangement, which needn't be undone when the carrier returns.", "With the passivant: In r²SCAN charge +1 lies 1.45 eV lower, by its relaxation alone, once the defect has moved to a site nearby, which isn't counted here.", "With the passivant: In r²SCAN charge 0 lies 1.05 eV lower, by its relaxation alone, once the defect has moved to a site nearby, which isn't counted here.", "With the passivant: In charge +1 the atoms ended in different forms in HSE06 and r²SCAN, so part of their difference is one of structure.", "With the passivant: The defect may have further levels in its own layer's wider gap, since a charge whose orbital lies in the bands of GaN can't be kept on it here.", "With the passivant: A level within about 1 eV of an edge of amorphous Si₃N₄ may be that of a carrier which the glass traps by itself, beside the defect."], "conventions": "Edges, levels and orbitals count from each functional's own valence edge of GaN, where that layer comes nearest to the bare defect. A built-in field makes that edge vary with depth, which moves any energy that changes the charge. A binding energy is what it takes to remove the passivant, and a reaction energy is negative where passivation gives energy off. A solid element has its r²SCAN structure, a dense k-mesh, and no spin unless it's Cr, Mn, Fe, Co or Ni. An energy at an edge or at mid-gap has the Fermi level there in GaN, and each defect in its lowest held charge. Atoms keep their numbers in the clean stack, added ones follow those, and z runs across the layers. Each near atom is at its periodic image nearest the defect, so a bond may cross the cell's edge. An IAO charge is an atom's charge in our DFT code's intrinsic atomic orbitals.", "band_edges_eV": {"HSE06": {"GaN": {"valence": 0.0, "conduction": 3.21}, "amorphous Si₃N₄": {"valence": 0.31, "conduction": 4.76}}, "HISS": {"GaN": {"valence": 0.0, "conduction": 4.06}, "amorphous Si₃N₄": {"valence": 0.24, "conduction": 5.52}}, "TASK": {"GaN": {"valence": 0.0, "conduction": 3.11}, "amorphous Si₃N₄": {"valence": 0.4, "conduction": 4.91}}, "r²SCAN": {"GaN": {"valence": 0.0, "conduction": 2.36}, "amorphous Si₃N₄": {"valence": 0.4, "conduction": 3.95}}, "G₀W₀ from HSE06, in the bulk crystal, on HSE06's scale, with no like correction to the defect's levels": {"known_error": "G₀W₀'s edges aren't shown to be better than the hybrids'. It has no vertex terms or vibrations, its gap of Si is 1.41 eV, or 26% over the 1.12 measured at room temperature, and a start from r²SCAN made seven crystals' gaps 6 to 15% narrower.", "GaN": {"valence": -0.8, "conduction": 3.11}}}, "binding_energy_eV": {"against a free SH radical": {"with both in charge +1": {"HSE06": 0.35, "HISS": 0.46, "r²SCAN": 0.9}, "with both in charge 0": {"HSE06": 2.73, "HISS": 2.81, "r²SCAN": 2.8}, "at the valence edge": {"HSE06": 6.19, "HISS": 7.25}, "at mid-gap": {"HSE06": 2.64, "HISS": 2.81, "r²SCAN": 2.58}, "at the conduction edge": {"HSE06": 2.73, "HISS": 2.54, "r²SCAN": 2.8}}}, "reaction_energy_at_mid-gap_eV": {"exchanging atoms with orthorhombic S₈ and H₂ molecules": {"HSE06": -1.3, "HISS": -1.58, "r²SCAN": -1.14}, "from H₂S, giving off 1/2 H₂": {"HSE06": -0.87, "HISS": -1.08, "r²SCAN": -0.86}}, "effect on the gap of GaN": {"bare, it has a deep level in the gap; with the passivant, it has a deep level in the gap, with a charge that has rebonded": ["HSE06", "HISS", "TASK"], "bare, it has the charge +1 across the gap, as a fixed charge or an ionised donor; with the passivant, it has a deep level in the gap, with a charge that has rebonded": ["r²SCAN"]}, "lowest_held_charges_as_the_Fermi_level_rises_through_that_gap": {"bare": {"HSE06": ["+1", "0"], "HISS": ["+1", "0", "−1"], "TASK": ["+1", "0", "−1"], "r²SCAN": ["+1"]}, "passivated": {"HSE06": ["+4", "+2", "0"], "HISS": ["+4", "+2", "0"], "TASK": ["+4", "+2", "0"]}}, "charge_transition_levels_eV": {"bare": {"+1/0": {"HSE06": 3.06, "HISS": 3.36, "TASK": 2.65, "r²SCAN": 2.37}, "0/−1": {"HSE06": 3.23, "HISS": 3.79, "TASK": 3.09, "r²SCAN": 2.71}}, "passivated": {"+4/+3, which are never the lowest together in HSE06": {"HSE06": 1.42, "HISS": 1.69, "TASK": 0.73}, "+4/+2": {"HSE06": 0.97, "HISS": 1.2, "TASK": 0.38}, "+3/+2, which are never the lowest together in HSE06": {"HSE06": 0.52, "HISS": 0.71, "TASK": 0.02, "r²SCAN": 0.07}, "+2/+1, which are never the lowest together in HSE06": {"HSE06": 3.89, "HISS": 4.39, "TASK": 3.01, "r²SCAN": 2.86}, "+2/0": {"HSE06": 2.29, "HISS": 2.7, "TASK": 1.62, "r²SCAN": 1.66}, "+1/0, which are never the lowest together in HSE06": {"HSE06": 0.68, "HISS": 1.01, "TASK": 0.23, "r²SCAN": 0.47}}}, "agreement_of_the_functionals": {"spread_of_the_binding_energy_at_mid-gap": "0.23 eV, or 9% of HSE06's binding energy", "all_give_the_reaction_with_the_elements_one_sign": true}, "bare_at_mid-gap_in_HSE06": [{"charge": "+1", "net_spin_moment_mu_B": 0, "atoms": [{"atom": "Si167", "bonds_angstrom": {"N259": 1.722, "N248": 1.754, "N8": 1.776, "N7": 1.936}, "bond_angles_degrees": [93.6, 105.9, 110.9, 113.9, 115.3, 115.9], "iao_charge": 1.46, "iao_charge_in_the_clean_stack": 1.28}], "new_bonds_angstrom": {"N7–Si167": 1.94}, "largest_move_of_a_host_atom_angstrom": {"within 5 Å": 1.27, "beyond": 0.14}, "included_correction_for_periodic_images_eV": 0.1}], "passivated_in_HSE06": [{"charge": "+4", "net_spin_moment_mu_B": 0, "atoms": [{"atom": "S293", "bonds_angstrom": {"N273": 1.684, "N252": 1.77}, "bond_angles_degrees": [101.7], "iao_charge": 0.47}, {"atom": "H294", "bonds_angstrom": {"N5": 1.021}, "iao_charge": 0.31}, {"atom": "Si167", "bonds_angstrom": {"N259": 1.72, "N248": 1.802, "N8": 1.829, "N7": 1.849}, "bond_angles_degrees": [94.8, 101.3, 107.8, 111.6, 118.1, 123.0], "iao_charge": 1.44, "iao_charge_in_the_clean_stack": 1.28}, {"atom": "Si189", "bonds_angstrom": {"N235": 1.663, "N257": 1.705, "N248": 1.78, "N179": 2.016}, "bond_angles_degrees": [78.4, 101.1, 112.6, 115.6, 117.8, 131.6], "iao_charge": 1.47, "iao_charge_in_the_clean_stack": 1.46}, {"atom": "N273", "bonds_angstrom": {"S293": 1.684, "Si227": 1.798, "Si195": 1.802}, "bond_angles_degrees": [107.2, 107.5, 138.7], "iao_charge": -0.91, "iao_charge_in_the_clean_stack": -1.07}], "new_bonds_angstrom": {"N5–H294": 1.02, "N7–Si167": 1.85, "N179–Si189": 2.02, "N252–S293": 1.77, "N273–S293": 1.68}, "broken_bonds_angstrom": {"Si189–N273": 3.53}, "largest_move_of_a_host_atom_angstrom": {"within 5 Å": 1.53, "beyond": 0.4}, "included_correction_for_periodic_images_eV": 1.57}, {"charge": "+3", "net_spin_moment_mu_B": 1, "atoms": [{"atom": "S293", "bonds_angstrom": {"N273": 1.681, "Si167": 2.193}, "bond_angles_degrees": [97.3], "iao_charge": 0.37}, {"atom": "H294", "bonds_angstrom": {"N5": 1.02}, "iao_charge": 0.31}, {"atom": "Si167", "bonds_angstrom": {"N259": 1.69, "N8": 1.729, "N248": 1.795, "S293": 2.193}, "bond_angles_degrees": [90.1, 99.3, 102.9, 112.6, 116.0, 125.9], "iao_charge": 1.33, "iao_charge_in_the_clean_stack": 1.28}, {"atom": "Si189", "bonds_angstrom": {"N235": 1.666, "N257": 1.693, "N248": 1.79, "N179": 2.071}, "bond_angles_degrees": [77.4, 101.2, 110.7, 113.4, 119.7, 134.9], "iao_charge": 1.47, "iao_charge_in_the_clean_stack": 1.46}, {"atom": "N273", "bonds_angstrom": {"S293": 1.681, "Si227": 1.813, "Si195": 1.821}, "bond_angles_degrees": [102.5, 111.3, 136.9], "iao_charge": -0.87, "iao_charge_in_the_clean_stack": -1.07}], "new_bonds_angstrom": {"N5–H294": 1.02, "Si167–S293": 2.19, "N179–Si189": 2.07, "N273–S293": 1.68}, "broken_bonds_angstrom": {"Si189–N273": 3.49}, "largest_move_of_a_host_atom_angstrom": {"within 5 Å": 1.17, "beyond": 0.4}, "hirshfeld_spins": {"S293": 0.52, "N252": 0.16, "N273": 0.11}, "hyperfine_couplings_MHz": [{"atom": "S293", "isotope": "S-33", "isotropic": 45.7, "principal_values": [-19.6, -16.0, 172.5]}, {"atom": "N252", "isotope": "N-14", "isotropic": 31.4, "principal_values": [21.8, 21.9, 50.6]}, {"atom": "N273", "isotope": "N-14", "isotropic": 4.5, "principal_values": [-1.9, -1.6, 17.1]}, {"atom": "Si165", "isotope": "Si-29", "isotropic": -10.6, "principal_values": [-12.5, -9.8, -9.6]}], "localised_orbitals": [{"eV": 1.13, "spin": "down", "filling": 0.0, "share_on_the_near_atoms": 0.87, "largest_shares": {"S293": 0.49, "N252": 0.15, "N273": 0.1}}, {"eV": 3.89, "spin": "up", "filling": 0.0, "share_on_the_near_atoms": 0.59, "largest_shares": {"S293": 0.21, "N273": 0.11, "Si167": 0.05, "Si195": 0.04}}, {"eV": 3.98, "spin": "down", "filling": 0.0, "share_on_the_near_atoms": 0.54, "largest_shares": {"S293": 0.17, "N273": 0.09, "Si167": 0.05, "Si195": 0.04}}], "included_correction_for_periodic_images_eV": 0.91}, {"charge": "+2", "net_spin_moment_mu_B": 0, "atoms": [{"atom": "S293", "bonds_angstrom": {"N273": 1.79, "Si167": 2.091}, "bond_angles_degrees": [92.6], "iao_charge": 0.01}, {"atom": "H294", "bonds_angstrom": {"N5": 1.021}, "iao_charge": 0.32}, {"atom": "Si167", "bonds_angstrom": {"N259": 1.696, "N8": 1.737, "N248": 1.834, "S293": 2.091}, "bond_angles_degrees": [95.1, 104.0, 105.6, 111.3, 113.7, 122.6], "iao_charge": 1.31, "iao_charge_in_the_clean_stack": 1.28}, {"atom": "Si189", "bonds_angstrom": {"N235": 1.659, "N257": 1.69, "N248": 1.775, "N179": 2.191}, "bond_angles_degrees": [74.6, 102.5, 108.0, 115.7, 121.2, 135.0], "iao_charge": 1.47, "iao_charge_in_the_clean_stack": 1.46}, {"atom": "N273", "bonds_angstrom": {"Si227": 1.78, "S293": 1.79, "Si195": 1.796}, "bond_angles_degrees": [98.9, 112.2, 134.7], "iao_charge": -0.9, "iao_charge_in_the_clean_stack": -1.07}], "new_bonds_angstrom": {"N5–H294": 1.02, "Si167–S293": 2.09, "N179–Si189": 2.19, "N273–S293": 1.79}, "broken_bonds_angstrom": {"Si189–N273": 3.38}, "largest_move_of_a_host_atom_angstrom": {"within 5 Å": 1.07, "beyond": 0.36}, "localised_orbitals": [{"eV": 0.11, "spin": "both", "filling": 1.0, "share_on_the_near_atoms": 0.78, "largest_shares": {"S293": 0.46, "N273": 0.1, "N252": 0.08}}], "included_correction_for_periodic_images_eV": 0.38, "near_atoms_angstrom": {"S293": [0.72, 0.38, -0.78], "Si167": [1.34, -1.39, 0.16], "H294": [-1.94, -0.21, 0.91], "N259": [0.04, -2.32, -0.41], "N273": [0.38, -0.46, -2.32], "H163": [0.36, 2.23, 0.96], "N8": [1.25, -1.02, 1.85], "Ga23": [-0.12, 0.31, 2.48], "N5": [-1.9, -0.18, 1.93], "N11": [0.31, 2.13, 1.98], "Si195": [0.3, -2.25, -2.12], "Si227": [-0.67, 0.76, -3.07], "N288": [-2.31, 0.26, -2.61], "N248": [2.91, -1.86, -0.67], "N271": [0.09, 2.33, -2.68], "Ga20": [0.73, -2.82, 2.57], "Ga26": [2.94, -0.39, 2.59], "H164": [-2.76, 2.92, 0.9], "Ga21": [-3.24, 1.13, 2.5], "N235": [1.7, -3.24, -2.62], "Si189": [3.12, -2.44, -2.33], "Si219": [4.4, -1.36, 0.05], "N257": [3.72, -1.31, -3.44], "N179": [4.71, -3.48, -3.42]}}, {"charge": "+1", "net_spin_moment_mu_B": 1, "atoms": [{"atom": "S293", "bonds_angstrom": {"H294": 1.347, "Si167": 2.154}, "bond_angles_degrees": [99.5], "iao_charge": 0.0}, {"atom": "H294", "bonds_angstrom": {"S293": 1.347}, "iao_charge": 0.11}, {"atom": "Si167", "bonds_angstrom": {"N8": 1.715, "N259": 1.719, "N248": 1.776, "S293": 2.154}, "bond_angles_degrees": [94.7, 103.6, 108.7, 113.0, 115.2, 118.1], "iao_charge": 1.34, "iao_charge_in_the_clean_stack": 1.28}, {"atom": "N273", "bonds_angstrom": {"Si195": 1.772, "Si227": 1.906, "Si189": 2.041}, "bond_angles_degrees": [77.7, 125.1, 157.0], "iao_charge": -0.83, "iao_charge_in_the_clean_stack": -1.07}], "new_bonds_angstrom": {"Si167–S293": 2.15, "S293–H294": 1.35}, "largest_move_of_a_host_atom_angstrom": {"within 5 Å": 0.21, "beyond": 0.17}, "hirshfeld_spins": {"N273": 0.48, "S293": 0.27}, "hyperfine_couplings_MHz": [{"atom": "S293", "isotope": "S-33", "isotropic": 37.0, "principal_values": [0.4, 2.1, 108.4]}, {"atom": "N273", "isotope": "N-14", "isotropic": 28.4, "principal_values": [-0.4, 0.1, 85.5]}, {"atom": "H294", "isotope": "H-1", "isotropic": -16.7, "principal_values": [-26.8, -15.6, -7.8]}, {"atom": "Si195", "isotope": "Si-29", "isotropic": 19.5, "principal_values": [18.8, 19.4, 20.4]}], "localised_orbitals": [{"eV": 1.47, "spin": "down", "filling": 0.0, "share_on_the_near_atoms": 0.83, "largest_shares": {"N273": 0.43, "S293": 0.24}}], "included_correction_for_periodic_images_eV": 0.11}, {"charge": "0", "net_spin_moment_mu_B": 0, "atoms": [{"atom": "S293", "bonds_angstrom": {"H294": 1.387, "Si167": 2.165, "Si227": 2.562}, "bond_angles_degrees": [86.9, 105.9, 110.9], "iao_charge": -0.23}, {"atom": "H294", "bonds_angstrom": {"S293": 1.387}, "iao_charge": 0.16}, {"atom": "Si167", "bonds_angstrom": {"N259": 1.731, "N8": 1.746, "N248": 1.782, "S293": 2.165}, "bond_angles_degrees": [97.7, 102.6, 111.7, 113.3, 114.3, 115.9], "iao_charge": 1.34, "iao_charge_in_the_clean_stack": 1.28}], "new_bonds_angstrom": {"Si167–S293": 2.17, "Si227–S293": 2.56, "S293–H294": 1.39}, "largest_move_of_a_host_atom_angstrom": {"within 5 Å": 0.18, "beyond": 0.06}, "included_correction_for_periodic_images_eV": 0.0}], "hydrogen's_vibrations_in_r²SCAN": {"charge": "+2", "stretches_with_only_that_bond's_atoms_moving_per_cm": [{"bond": "N5–H294", "length_angstrom": 1.024, "with_H": {"harmonic": 3392, "anharmonic_fundamental": 3237}, "with_D": {"harmonic": 2479, "anharmonic_fundamental": 2395}}]}, "higher_forms_with_the_passivant": {"charge +2": {"r²SCAN": [{"eV_higher": 0.45, "net_spin_moment_mu_B": 0, "new_bonds_angstrom": {"N5–H294": 1.02, "N11–S293": 1.83, "H163–N263": 1.03, "Si167–S293": 2.31}, "broken_bonds_angstrom": {"N11–H163": 2.53}}]}, "charge +1": {"r²SCAN": [{"eV_higher": 0.1, "net_spin_moment_mu_B": 1, "new_bonds_angstrom": {"Si167–S293": 2.17, "S293–H294": 1.35}}]}, "charge 0": {"HSE06": [{"eV_higher": 0.1, "net_spin_moment_mu_B": 0, "new_bonds_angstrom": {"Si167–S293": 2.15, "S293–H294": 1.34}}], "r²SCAN": [{"eV_higher": 0.1, "net_spin_moment_mu_B": 0, "new_bonds_angstrom": {"Si167–S293": 2.16, "S293–H294": 1.35}}, {"eV_higher": 0.98, "net_spin_moment_mu_B": 0, "new_bonds_angstrom": {"H163–N263": 1.04, "Si167–S293": 2.17, "Si227–S293": 2.5, "S293–H294": 1.39}, "broken_bonds_angstrom": {"N11–H163": 2.37}}]}}, "charges_tried_and_not_held_with_the_passivant": {"HSE06": {"+5": "the charge or a change of bonds went elsewhere in the stack"}}, "run_times": ["r²SCAN relaxation in our DFT code, 7 runs (291 to 292 atoms): 60 to 322 s each on 16 vCPUs (AMD EPYC).", "search of the defect's forms with the learned potential PET-MAD, 3 runs (291 to 293 atoms): 236 to 455 s each on 16 vCPUs (AMD EPYC, Intel Xeon).", "r²SCAN single point with a search for lower states in our DFT code, 4 runs (291 to 292 atoms): 124 to 329 s each on 16 vCPUs (AMD EPYC, Intel Xeon).", "r²SCAN rough single points on the proposed forms in our DFT code, 5 runs (291 to 293 atoms): 31 to 147 s each on 16 vCPUs (AMD EPYC).", "HSE06 relaxation in our DFT code (292 atoms): 520 s on 16 vCPUs (AMD EPYC).", "HSE06 single point with a search for lower states in our DFT code (292 atoms): 599 s on 32 vCPUs (AMD EPYC).", "HSE06 relaxation in our DFT code, 3 runs (291 atoms): 21 to 39 s each on one H200.", "HSE06 single point with a search for lower states in our DFT code, 3 runs (291 atoms): 36 to 51 s each on one H200.", "HISS single point with a search for lower states in our DFT code, 3 runs (291 atoms): 60 to 78 s each on one H200.", "HISS single point with a search for lower states in our DFT code (292 atoms): 620 s on 32 vCPUs (AMD EPYC).", "TASK single point with a search for lower states in our DFT code, 4 runs (291 to 292 atoms): 135 to 543 s each on 16 vCPUs (AMD EPYC, Intel Xeon).", "r²SCAN relaxation in our DFT code, 18 runs (292 to 293 atoms): 13 to 34 s each on one H100.", "relaxations with a learned potential, and not DFT, 8 runs (293 atoms): 5 to 31 s each on one shared H100.", "r²SCAN single point with a search for lower states in our DFT code, 5 runs (293 atoms): 13 to 19 s each on one H100.", "HSE06 relaxation in our DFT code, 10 runs (293 atoms): 16 to 76 s each on one H100.", "HSE06 single point with a search for lower states in our DFT code, 5 runs (293 atoms): 39 to 46 s each on one H100.", "HISS single point with a search for lower states in our DFT code, 5 runs (293 atoms): 54 to 72 s each on one H100.", "TASK single point with a search for lower states in our DFT code, 5 runs (293 atoms): 14 to 20 s each on one H100.", "r²SCAN displacements of hydrogen in our DFT code (293 atoms): 497 s on 16 vCPUs (AMD EPYC 9755)."]}